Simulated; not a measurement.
{"formula": "IrZn", "space_group": "C2/m", "property": "electric field gradients and quadrupole couplings", "method": {"name": "r²SCAN", "program": "dft", "known_error": "These runs use's own PAW data, which differ from the ground state's."}, "notes": ["The gradients are for atoms at rest. Vzz is the tensor's principal value of largest size. A coupling is the size of eQVzz/h, for the isotope's tabulated quadrupole moment Q (Stone, IAEA, INDC(NDS)-0833, 2021).", "Spin–orbit coupling is left out, which can move the gradients at and beside Ir. In our tests it moved some heavy elements' by next to nothing, and Bi's in Bi₂Se₃ by over half."], "caution": "Some of these results are doubtful; see the notes after them.", "structure": {"cell": {"a": 9.66, "b": 2.777, "c": 4.511, "beta": 113.46}, "sites": [["Ir", "4i", 0.135, 0, 0.2948], ["Zn", "4i", 0.3864, 0, 0.2119]], "relaxed_in": "r²SCAN", "starting_structure": "a calculated one from the Open Quantum Materials Database"}, "values": {"sites": {"Ir": {"Vzz_1e21_V_per_m2": 5.57, "asymmetry": 0.44, "Vzz_axis": "at 25° to its shortest bond (to Zn)", "isotope": "191Ir", "quadrupole_coupling_size_MHz": 110, "highest_NQR_line_MHz": 56.7}, "Zn": {"Vzz_1e21_V_per_m2": -5.12, "asymmetry": 0.23, "isotope": "67Zn", "quadrupole_coupling_size_MHz": 15.1, "highest_NQR_line_MHz": 4.48}}}, "ground_state": {"method": "r²SCAN", "program": "dft", "energy_above_hull_meV_per_atom": 0, "magnetic_order": "none"}, "notes_on_the_results": {"notes": ["By Löwdin's projections in the DFT code, Ir's d orbitals hold 8.30 electrons, and dxy + dx²−y² − (dxz + dyz)/2 − dz² is −0.45, with z along the axis of Vzz. These counts move charge from anions to cations, so they compare only between sites with like neighbours, and to about 0.03 electron. A positive imbalance makes Vzz more positive, but uneven p orbitals, which aren't counted, often outweigh it.", "The gradient at Ir is less sure than the known error says.", "At Zn, a coarser mesh of k-points may change the gradient by up to a quarter, or by 0.04 × 10²¹ V/m² where it is small."]}, "run_times": {"this_property": ["r²SCAN single point with electric field gradients (4 atoms, 20,328 k-points): 2.7 min on 16 vCPUs (Intel Xeon).", "r²SCAN single point with electric field gradients on a coarser k-mesh as a check (4 atoms, 7,680 k-points): 2.1 min on 4 vCPUs (Intel Xeon).", "r²SCAN single point (4 atoms, 4,096 k-points): 17 s on 16 vCPUs (AMD EPYC).", "Together these used 56 vCPU-minutes."]}}